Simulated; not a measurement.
{"formula": "MgSiO3", "space_group": "P2_1/c", "property": "lattice thermal conductivity", "of": {"temperature_K": 600}, "method": {"name": "the phonons' Boltzmann equation with three-phonon, four-phonon and isotope scattering, and wave-like tunnelling between branches, on forces from r²SCAN", "program": "The DFT code, phono3py 4.13 and FourPhonon 1.3, with our own scripts for the force constants", "known_error": "In our test of r²SCAN near 300 K on 44 crystals that are bonded in three dimensions, it lay typically 13% above single crystals' measured values and 50% above polycrystals', and one in ten was off by a factor of 2."}, "notes": ["The conductivity is a mean over directions, for the perfect lattice as it is at 0 K, whether or not that survives to this temperature.", "The force constants were fitted to the forces in 70 randomly displaced supercells, with Born charges found by perturbation theory with r²SCAN.", "The strongest bonds set the cubic forces' share, which says little of a loosely held atom.", "The carriers' medians are weighted by the heat that each mode carries, and that of the free path needn't be the product of the other two. These medians follow whichever modes still carry the heat, so more scattering can raise them.", "Branches are counted from the lowest at each wavevector.", "The phonons' mesh has 105 wavevectors, and a listed mode's share of the heat is that of all its equivalent wavevectors together. The modes nearest Γ also stand for the longer waves that the mesh misses, so their shares, and those of the lowest frequencies, depend on the mesh.", "Tunnelling between branches is in the conductivity, and is left out of the shares of the heat and of the medians. Tunnelling isn't calculated again for any figure in grains, with one isotope or without four-phonon scattering.", "The grains' walls are taken to scatter every phonon.", "Wavevectors q are in the reciprocal axes of the conventional cell.", "The remaining notes are on the crystal's structure and ground state.", "The gap in r²SCAN is typically 20 to 30% too narrow, by our tests."], "structure": {"cell": {"a": 9.375, "b": 8.81, "c": 5.166, "beta": 103.28}, "sites": [["Mg", "4e", 0.2441, 0.0127, 0.4573], ["Mg", "4e", 0.2489, 0.6536, 0.4652], ["Si", "4e", 0.0536, 0.1629, 0.825], ["Si", "4e", 0.4567, 0.159, 0.2527], ["O", "4e", 0.1057, 0.193, 0.1543], ["O", "4e", 0.1239, 0.6604, 0.7474], ["O", "4e", 0.1344, 0.0176, 0.7447], ["O", "4e", 0.3665, 0.6604, 0.1797], ["O", "4e", 0.3769, 0.5009, 0.6979], ["O", "4e", 0.3938, 0.2185, 0.5115]], "relaxed_in": "r²SCAN", "starting_structure": "a measured one from the Crystallography Open Database"}, "values": {"conductivity_W_per_m_K": 4.8, "conductivity_by_axis_W_per_m_K": {"a": 4.5, "b": 4.1, "c": 6.2}, "principal_conductivities_W_per_m_K": [3.7, 4.1, 6.5], "isotopically_pure_conductivity_W_per_m_K": 4.8, "conductivity_in_100_nm_grains_W_per_m_K": 4.0, "lattice_thermal_diffusivity_mm2_per_s": 1.4, "isochoric_heat_capacity_MJ_per_m3_K": 3.47, "heat_carriers": {"median_free_path_nm": 16, "median_speed_km_per_s": 4.4, "median_lifetime_ps": 2.9, "percent_of_heat_capacity_that_carries_half_the_heat": 0.64}, "frequency_below_which_heat_is_carried_cm-1": {"50%": 94, "90%": 350}, "percent_of_heat_by_frequency_cm-1": {"0 to 100": 54, "100 to 200": 26, "200 to 300": 8, "300 to 400": 4, "400 to 500": 2, "500 to 600": 1, "over 600": 4}, "percent_of_heat_by_branch": {"1": 23, "2": 30, "3": 11, "4": 5, "5": 3, "6": 2, "7 to 120": 26}, "modes_that_carry_the_most_heat": [{"branch": 2, "at": "q = (0, 1/5, 0)", "equivalent_wavevectors": 2, "frequency_cm-1": 41, "speed_km_per_s": 5.4, "lifetime_ps": 44, "percent_of_heat": 8.6}, {"branch": 1, "at": "q = (0, 1/5, 1/7)", "equivalent_wavevectors": 4, "frequency_cm-1": 54, "speed_km_per_s": 4.3, "lifetime_ps": 12, "percent_of_heat": 3.3}, {"branch": 2, "at": "q = (1/3, 0, −1/7)", "equivalent_wavevectors": 2, "frequency_cm-1": 73, "speed_km_per_s": 5.1, "lifetime_ps": 10, "percent_of_heat": 3.0}, {"branch": 1, "at": "q = (1/3, 0, −1/7)", "equivalent_wavevectors": 2, "frequency_cm-1": 70, "speed_km_per_s": 5.1, "lifetime_ps": 10, "percent_of_heat": 3.0}, {"branch": 1, "at": "q = (1/3, 1/5, −1/7)", "equivalent_wavevectors": 4, "frequency_cm-1": 74, "speed_km_per_s": 4.7, "lifetime_ps": 6.3, "percent_of_heat": 2.5}, {"branch": 3, "at": "q = (0, 1/5, 0)", "equivalent_wavevectors": 2, "frequency_cm-1": 56, "speed_km_per_s": 7.3, "lifetime_ps": 6.6, "percent_of_heat": 2.4}, {"branch": 3, "at": "q = (0, 0, 1/7)", "equivalent_wavevectors": 2, "frequency_cm-1": 76, "speed_km_per_s": 8.1, "lifetime_ps": 3.9, "percent_of_heat": 2.4}, {"branch": 3, "at": "q = (0, 1/5, 1/7)", "equivalent_wavevectors": 4, "frequency_cm-1": 96, "speed_km_per_s": 7.6, "lifetime_ps": 2.6, "percent_of_heat": 2.3}], "heat_capacity_weighted_anharmonic_linewidth_percent_of_frequency": 2.4, "cubic_forces_at_classical_thermal_displacements_percent_of_harmonic": 19, "four_phonon_percent_of_heat_carrying_phonons_scattering": 12, "tunnelling_percent_of_conductivity": 24}, "ground_state": {"method": "r²SCAN", "program": "dft", "energy_above_hull_meV_per_atom": 0, "magnetic_order": "none"}, "notes_on_the_results": {"notes": ["The direction of the lowest principal value lies 19° from the normal to b and c.", "The conductivity would be 11% higher without four-phonon scattering, and unchanged in the relaxation-time approximation.", "Our own correction for the longest sound waves, which phono3py's mesh samples poorly, gives 13% of the conductivity.", "A separate calculation of its harmonic spectrum, by frozen waves, found no imaginary mode at its own wavevectors."]}, "run_times": {"this_property": ["Drawing of randomly displaced supercells: 6 s on 4 vCPUs (AMD EPYC).", "r²SCAN single point, 74 runs: from 7 s (200 atoms, 1 k-point) to 49 s (200 atoms, 6 k-points) on 16 vCPUs, summing to 24 min.", "r²SCAN DFPT permittivity and Born charges with their ground state (40 atoms, 24 k-points, further k-points of its own for the field's response): 18 s on 16 vCPUs (AMD EPYC).", "phono3py and FourPhonon, phonon Boltzmann transport with three-phonon scattering and randomly sampled four-phonon processes, after a fit of force constants to given forces (40 atoms, 105 three-phonon q-points): 15 min on 16 vCPUs (Intel Xeon).", "Together these used 11 vCPU-hours."]}}